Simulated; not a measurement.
{"formula": "Rb2PdBr3Cl", "space_group": "Amm2", "property": "Bader charges", "method": {"name": "r²SCAN+rVV10, with Bader's analysis of the density", "program": "our DFT code", "known_error": "In our tests on over 100 crystals, our DFT code's and VASP's mean charges of an element differed by 0.01 e in the median, and by about 0.3 e at most, in perchlorates, where our DFT code's match a calculation with all the electrons."}, "notes": ["A Bader charge is not an oxidation state: in a salt it's usually smaller, and in an alloy it also counts how the atoms share the space.", "Our own script averages the atoms' charges, and gives any maximum of the density on a bond between two like atoms of a non-metal or metalloid to those atoms.", "The remaining notes are on the crystal's structure and ground state.", "In our tests on compounds of Rh, Ir, Pd, Pt or Au with oxygen or a halogen, the gap in r²SCAN+rVV10 was typically 30 to 50% narrower than HSE06's, which may itself be too wide."], "values": {"mean_charges_e": {"Rb": 0.85, "Pd": 0.49, "Br": -0.52, "Cl": -0.62}, "mean_basin_volumes_Å3": {"Rb": 27.4, "Pd": 23.7, "Br": 37.9, "Cl": 31.8}}, "structure": {"cell": {"a": 4.406, "b": 10.229, "c": 10.753}, "sites": [["Rb", "4d", 0, 0.2395, 0], ["Pd", "2b", 0.5, 0, 0.2503], ["Br", "2b", 0.5, 0, 0.4773], ["Br", "4e", 0.5, 0.2404, 0.2501], ["Cl", "2b", 0.5, 0, 0.0329]], "relaxed_in": "r²SCAN+rVV10", "starting_structure": "a calculated one from the Open Quantum Materials Database"}, "ground_state": {"method": "r²SCAN+rVV10", "program": "our DFT code", "energy_above_hull_meV_per_atom": 1, "magnetic_order": "none"}, "notes_on_the_results": {"notes": ["The basins leave out 8% of the cell, where the density is under 0.001 electrons per bohr³."]}, "run_times": {"this_property": ["Our DFT code, r²SCAN+rVV10 single point with Bader charges (7 atoms, 168 k-points): 29 s on 4 vCPUs (Intel Xeon)."]}}